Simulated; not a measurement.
{"formula": "BaMgAg", "space_group": "Pnma", "property": "electric field gradients and quadrupole couplings", "method": {"name": "r²SCAN", "program": "dft", "known_error": "In our tests on 74 crystals, 83 quadrupole couplings of various elements lay typically 10% from the measured ones, and within 25% four times in five, though small ones can be far off."}, "notes": ["The gradients are for atoms at rest. Vzz is the tensor's principal value of largest size. A coupling is the size of eQVzz/h, for the isotope's tabulated quadrupole moment Q (Stone, IAEA, INDC(NDS)-0833, 2021)."], "caution": "Some of these results are doubtful; see the notes after them.", "structure": {"cell": {"a": 8.18, "b": 4.799, "c": 9.451}, "sites": [["Ba", "4c", 0.0383, 0.25, 0.1799], ["Mg", "4c", 0.1303, 0.25, 0.5549], ["Ag", "4c", 0.2817, 0.25, 0.885]], "relaxed_in": "r²SCAN", "starting_structure": "a calculated one from the Open Quantum Materials Database"}, "values": {"sites": {"Ba": {"Vzz_1e21_V_per_m2": 4.81, "asymmetry": 0.55, "isotope": "137Ba", "quadrupole_coupling_size_MHz": 27.4, "highest_NQR_line_MHz": 14.4}, "Mg": {"Vzz_1e21_V_per_m2": -0.28, "asymmetry": 0.44, "Vzz_axis": "at 13° to its shortest bond (to Ag)", "isotope": "25Mg", "quadrupole_coupling_size_MHz": 1.35, "highest_NQR_line_MHz": 0.392}, "Ag": {"Vzz_1e21_V_per_m2": 8.64, "asymmetry": 0.77}}}, "ground_state": {"method": "r²SCAN", "program": "dft", "energy_above_hull_meV_per_atom": 17, "magnetic_order": "none"}, "notes_on_the_results": {"notes": ["At Ba and Ag, a coarser mesh of k-points may change the gradient by up to a quarter, or by 0.04 × 10²¹ V/m² where it is small."]}, "run_times": {"this_property": ["r²SCAN single point with electric field gradients, 2 runs (12 atoms): 11 s (270 k-points) and 20 s (500 k-points) on 16 vCPUs (AMD EPYC)."]}}